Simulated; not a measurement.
{"material": "ZnO with Be on 4.17% of the cation sites, stress-free", "wanted": "its permittivity, stiffness and piezoelectric constants", "series": ["ZnO with 2 X on cation sites, in a cell of 48 formula units, stress-free: the element X changes", "ZnO with n Be on cation sites, in a cell of 48 formula units, stress-free: the number n changes"], "method": "Plane-wave PAW DFT in our DFT code, at 0 K, in a neutral periodic cell of 48 formula units, Zn46Be2O48, with a smooth cutoff centred at 570 eV (510 in HSE06). Structures were searched with the learned potential PET-MAD, and relaxed on the forces of r²SCAN+rVV10. The cations are in one fixed quasi-random arrangement. The cell's a and c are relaxed, and it keeps its hexagonal shape. Values in r²SCAN, PBEsol, LDA and HSE06 are each relaxed again in that functional, on its own lattice. Gaps are between the last filled and the first empty level on four k-points that include Γ, after a search for lower electronic states. Optical permittivities and Born charges are by perturbation theory, on k-points that our DFT code refines. The ions' harmonic response, the stiffness and the Berry phases are by finite differences on a shifted 2×2×2 k-mesh, and in HSE06 on those four points.", "definitions": "Permittivities are relative and at fixed strain, stiffnesses are at fixed field, and piezoelectric constants are the proper ones. All are those of one domain, with no part from moving walls, hopping defects or a change of phase. Axis 3 is c, from a cation to the anion that it bonds along c, and the tensors are averaged about it. d33f = e33/C33 and e31f = e31 − e33·C13/C33 are a clamped film's, kt² = e33²/(e33² + ε₀·ε33·C33), and the sound speed is the longitudinal one at open circuit. The effective polar frequency is that at which one vibration with all the Born charges' strength would give the ions' part of the permittivity. The shifts are means along axis 3, for a field or a strain along it, and linearity is tested only there. Coordinations are Hoppe's effective ones.", "known_errors": ["Mean errors of r²SCAN+rVV10 against measurements at room temperature, with marks that were set beforehand: undoped wurtzites' stiffness, 5% on 15 values (mark 10%); undoped wurtzites' piezoelectric constants, 17% on 6 values (mark 20%); undoped wurtzites' static permittivity, 8% on 5 values (mark 15%); d33 in wurtzite alloys other than AlScN, 57% on 4 values (mark 30%), which misses; their gain in d33, 37% on 6 changes with doping (mark 50%); wurtzites' optical permittivity, 12% on 11 values (mark 10%) and 37% on 5 changes with doping (mark 50%), which misses.", "For ZnO and its alloys alone, the sizes were off by these amounts: static permittivity +12 to +18% (2 values); constants e +9 to +43% (3 values); constants d +71 to +122% (2 values); stiffness −19 to +14% (5 values); optical permittivity +13 to +20% (7 values).", "Most alloys' measured values are films' or resonators', and laboratories differ by up to about half, so that error may not all be the method's. Strained films, GaN's piezoelectric constants and hosts other than AlN, GaN and ZnO weren't checked against measurements.", "Against denser k-meshes, in three alloys, the semilocal permittivities, stiffnesses and e33 moved by 0.2% at most, and the shears' e by under 2%.", "In 8 polar cells VASP, along our DFT code's patterns of shifts, differed on average by 12.6% in the ions' part of ε33, 1.2% in e33 and 0.3% in C33.", "In 12 nitride alloys, the standard deviation between two or three quasi-random arrangements was 0 to 8% in e33, 1 to 12% in d33f and 0 to 5% in ε33."], "phases": {"wurtzite": {"static_permittivity_33": {"r²SCAN+rVV10": 9.44, "r²SCAN": 9.58, "PBEsol": 10.64, "LDA": 9.92, "HSE06": 9.05}, "static_permittivity_11": {"r²SCAN+rVV10": 8.68, "r²SCAN": 8.77, "PBEsol": 9.82, "LDA": 9.2, "HSE06": 8.17}, "optical_permittivity_33": {"r²SCAN+rVV10": 4.35, "r²SCAN": 4.3, "PBEsol": 5.1, "LDA": 4.92, "HSE06": 3.75}, "optical_permittivity_11": {"r²SCAN+rVV10": 4.27, "r²SCAN": 4.23, "PBEsol": 5.03, "LDA": 4.84, "HSE06": 3.69}, "e33_C_per_m2": {"r²SCAN+rVV10": 1.31, "r²SCAN": 1.24, "PBEsol": 1.22, "LDA": 1.29, "HSE06": 1.14}, "e31_C_per_m2": {"r²SCAN+rVV10": -0.66, "r²SCAN": -0.63, "PBEsol": -0.64, "LDA": -0.68, "HSE06": -0.56}, "e15_C_per_m2": {"r²SCAN+rVV10": -0.52, "r²SCAN": -0.49, "PBEsol": -0.49, "LDA": -0.53, "HSE06": -0.43}, "d33_pm_per_V": {"r²SCAN+rVV10": 11.7, "r²SCAN": 10.8, "PBEsol": 11.0, "LDA": 10.9, "HSE06": 9.3}, "d31_pm_per_V": {"r²SCAN+rVV10": -5.9, "r²SCAN": -5.4, "PBEsol": -5.6, "LDA": -5.6, "HSE06": -4.6}, "d15_pm_per_V": {"r²SCAN+rVV10": -13.5, "r²SCAN": -12.2, "PBEsol": -12.9, "LDA": -13.2, "HSE06": -9.6}, "d33f_pm_per_V": {"r²SCAN+rVV10": 5.67, "r²SCAN": 5.43, "PBEsol": 5.48, "LDA": 5.26, "HSE06": 5.07}, "e31f_C_per_m2": {"r²SCAN+rVV10": -1.33, "r²SCAN": -1.24, "PBEsol": -1.24, "LDA": -1.33, "HSE06": -1.09}, "thickness_coupling_kt2_percent": {"r²SCAN+rVV10": 8.1, "r²SCAN": 7.4, "PBEsol": 6.6, "LDA": 7.2, "HSE06": 6.7}, "C33_GPa": {"r²SCAN+rVV10": 230, "r²SCAN": 228, "PBEsol": 223, "LDA": 246, "HSE06": 226}, "C11_GPa": {"r²SCAN+rVV10": 215, "r²SCAN": 214, "PBEsol": 207, "LDA": 225, "HSE06": 217}, "C12_GPa": {"r²SCAN+rVV10": 133, "r²SCAN": 128, "PBEsol": 123, "LDA": 138, "HSE06": 121}, "C13_GPa": {"r²SCAN+rVV10": 118, "r²SCAN": 113, "PBEsol": 110, "LDA": 123, "HSE06": 105}, "C44_GPa": {"r²SCAN+rVV10": 39, "r²SCAN": 40, "PBEsol": 38, "LDA": 40, "HSE06": 45}, "sound_speed_along_c_km_per_s": {"r²SCAN+rVV10": 6.61, "r²SCAN": 6.59, "PBEsol": 6.48, "LDA": 6.69, "HSE06": 6.56}, "gap_eV": {"r²SCAN+rVV10": 1.34, "r²SCAN": 1.38, "PBEsol": 0.84, "LDA": 0.94, "HSE06": 2.65}, "lattice_constants_A": {"r²SCAN+rVV10": [3.201, 5.162], "r²SCAN": [3.211, 5.177], "PBEsol": [3.205, 5.178], "LDA": [3.164, 5.119], "HSE06": [3.224, 5.184]}, "what_explains_them_in_r²SCAN+rVV10": {"c_over_a": 1.613, "mean_u": 0.3792, "least_and_most_buckling_of_a_column_A": [0.61, 0.77], "volume_per_cation_site_A3": 22.9, "density_g_per_cm3": 5.731, "by_element": {"Zn": {"coordination": 4.0, "bond_A": 1.965, "bader_charge_e": 1.29, "born_charge_11_33_e": [2.08, 2.13], "shift_against_O_pm_per_MV_per_cm": 0.31, "shift_against_O_pm_per_percent_of_strain": 1.38}, "Be": {"coordination": 4.0, "bond_A": 1.691, "bader_charge_e": 1.77, "born_charge_11_33_e": [1.97, 1.99], "shift_against_O_pm_per_MV_per_cm": 0.21, "shift_against_O_pm_per_percent_of_strain": 0.28}, "O": {"coordination": 3.9, "bond_A": 1.943, "bader_charge_e": -1.31, "born_charge_11_33_e": [-2.07, -2.13]}}, "effective_polar_frequency_11_33_per_cm": [413, 394], "ions'_part_of_the_permittivity_33": {"linear": 5.09, "between fields of ±1 MV/cm": 5.09}, "with_the_ions_clamped": {"e33_C_per_m2": -0.68, "C33_GPa": 321}, "ions'_part_of_e33_C_per_m2": {"linear": 1.99, "between strains of ±0.5%": 1.99}}}}, "changes": {"from": "ZnO, stress-free", "the wurtzite phase's static permittivity along c": {"r²SCAN+rVV10": -0.08, "r²SCAN": -0.07, "PBEsol": -0.22, "LDA": -0.19, "HSE06": 0.01, "methods_agree_on_the_sign": "too close to tell"}, "the wurtzite phase's e33, in C/m²": {"r²SCAN+rVV10": -0.02, "r²SCAN": -0.02, "PBEsol": -0.03, "LDA": -0.03, "HSE06": -0.02, "methods_agree_on_the_sign": "yes"}, "the wurtzite phase's d33 with its plane clamped, in pm/V": {"r²SCAN+rVV10": -0.28, "r²SCAN": -0.28, "PBEsol": -0.27, "LDA": -0.25, "HSE06": -0.23, "methods_agree_on_the_sign": "yes"}, "the wurtzite phase's thickness coupling kt², in %": {"r²SCAN+rVV10": -0.5, "r²SCAN": -0.4, "PBEsol": -0.3, "LDA": -0.3, "HSE06": -0.4, "methods_agree_on_the_sign": "yes"}, "the wurtzite phase's C33, in GPa": {"r²SCAN+rVV10": 7, "r²SCAN": 7, "PBEsol": 6, "LDA": 7, "HSE06": 7, "methods_agree_on_the_sign": "yes"}}, "r²SCAN+rVV10_structure_of_the_wurtzite_phase": {"cell_A": [[9.603, 0.0, 0.0], [0.0, 11.088, 0.0], [0.0, 0.0, 10.323]], "fractional_positions": {"Zn": "0.0006 0.9980 0.0009; 0.1689 0.2476 0.0008; 0.9967 0.1659 0.2483; 0.1672 0.4144 0.2502; 0.0040 0.9985 0.4989; 0.1706 0.2418 0.4984; 0.9990 0.1662 0.7508; 0.1668 0.4147 0.7491; 0.0007 0.5002 0.9994; 0.1670 0.7528 0.0006; 0.9958 0.6681 0.2494; 0.1703 0.9192 0.2579; 0.0035 0.5011 0.4999; 0.1712 0.7561 0.4997; 0.9997 0.6686 0.7507; 0.1713 0.9197 0.7431; 0.3346 0.9990 0.9989; 0.4985 0.2498 0.0005; 0.3364 0.1613 0.2563; 0.5029 0.4221 0.2497; 0.4963 0.2445 0.4991; 0.3341 0.1614 0.7435; 0.5022 0.4167 0.7503; 0.3332 0.5003 0.9987; 0.5036 0.7505 0.0078; 0.3385 0.6675 0.2479; 0.5006 0.9125 0.2567; 0.3331 0.4997 0.5010; 0.4999 0.7538 0.4927; 0.3354 0.6677 0.7514; 0.4959 0.9167 0.7432; 0.6649 0.9984 0.9993; 0.8325 0.2519 0.9996; 0.6667 0.1669 0.2494; 0.8292 0.4246 0.2500; 0.6610 0.9994 0.4997; 0.8333 0.2522 0.4997; 0.6671 0.1664 0.7501; 0.8312 0.4196 0.7495; 0.6659 0.5046 0.0082; 0.8296 0.7474 0.0081; 0.8289 0.9102 0.2500; 0.6636 0.5053 0.4930; 0.8292 0.7471 0.4941; 0.6657 0.6675 0.7491; 0.8332 0.9143 0.7506", "Be": "0.3343 0.9994 0.5010; 0.6653 0.6681 0.2528", "O": "0.9984 0.9951 0.1926; 0.1695 0.2454 0.1919; 0.9986 0.1658 0.4384; 0.1684 0.4111 0.4409; 0.9991 0.9994 0.6894; 0.1667 0.2479 0.6888; 0.9993 0.1660 0.9419; 0.1668 0.4150 0.9399; 0.0013 0.5006 0.1899; 0.1669 0.7522 0.1923; 0.0039 0.6701 0.4399; 0.1884 0.9284 0.4488; 0.0006 0.5010 0.6905; 0.1678 0.7503 0.6902; 0.9987 0.6689 0.9424; 0.1678 0.9183 0.9342; 0.3372 0.9962 0.1873; 0.4986 0.2527 0.1918; 0.3345 0.1432 0.4476; 0.4983 0.4128 0.4397; 0.3345 0.9993 0.6642; 0.5002 0.2500 0.6894; 0.3344 0.1648 0.9345; 0.5029 0.4177 0.9418; 0.3326 0.5004 0.1888; 0.5213 0.7416 0.1998; 0.3332 0.6660 0.4380; 0.4790 0.9273 0.4474; 0.3339 0.5003 0.6915; 0.5006 0.7494 0.6830; 0.3356 0.6691 0.9428; 0.4992 0.9141 0.9348; 0.6644 0.9989 0.1905; 0.8314 0.2557 0.1903; 0.6672 0.1665 0.4393; 0.8335 0.4202 0.4400; 0.6668 0.9992 0.6900; 0.8333 0.2518 0.6905; 0.6662 0.1660 0.9408; 0.8302 0.4198 0.9411; 0.6650 0.5238 0.1998; 0.8115 0.7380 0.1997; 0.6633 0.6699 0.4158; 0.8322 0.9172 0.4405; 0.6656 0.5021 0.6836; 0.8324 0.7487 0.6845; 0.6658 0.6674 0.9373; 0.8331 0.9135 0.9423"}}, "run_times": ["one phase's search with PET-MAD, and its r²SCAN+rVV10 relaxations in our DFT code, 2 runs (96 atoms): 59 to 76 s each on 8 vCPUs (AMD EPYC).", "r²SCAN+rVV10 relaxations and responses to fields and strains, for 1 phase, in our DFT code (96 atoms): 4,442 s on 16 vCPUs (Intel Xeon).", "the phases relaxed again in r²SCAN, in our DFT code, with steps from PET-MAD (96 atoms): 102 s on 8 vCPUs (Intel Xeon).", "r²SCAN relaxations and responses to fields and strains, for 1 phase, in our DFT code (96 atoms): 3,139 s on 16 vCPUs (AMD EPYC).", "the phases relaxed again in PBEsol, in our DFT code, with steps from PET-MAD (96 atoms): 50 s on 8 vCPUs (AMD EPYC).", "PBEsol relaxations and responses to fields and strains, for 1 phase, in our DFT code (96 atoms): 4,049 s on 16 vCPUs (AMD EPYC 9755).", "the phases relaxed again in LDA, in our DFT code, with steps from PET-MAD (96 atoms): 31 s on 8 vCPUs (AMD EPYC).", "LDA relaxations and responses to fields and strains, for 1 phase, in our DFT code (96 atoms): 3,464 s on 16 vCPUs (Intel Xeon).", "HSE06 relaxations and responses to fields and strains, for 1 phase, in our DFT code (96 atoms): 9,915 s on 16 vCPUs (Intel Xeon)."]}